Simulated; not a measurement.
{"formula": "BaYZn2", "space_group": "P4/mmm", "property": "Bader charges", "method": {"name": "r²SCAN, with Bader's analysis of the density", "program": "our DFT code", "known_error": "In our tests on over 100 crystals, our DFT code's and VASP's mean charges of an element differed by 0.01 e in the median, and by about 0.3 e at most, in perchlorates, where our DFT code's match a calculation with all the electrons."}, "notes": ["A Bader charge is not an oxidation state: in a salt it's usually smaller, and in an alloy it also counts how the atoms share the space.", "Our own script averages the atoms' charges, and gives any maximum of the density on a bond between two like atoms of a non-metal or metalloid to those atoms.", "Electrons between the atoms, as in an electride, count as an atom's unless the density has a maximum there."], "values": {"mean_charges_e": {"Ba": 1.04, "Y": 1.48, "Zn": -1.26}, "mean_basin_volumes_Å3": {"Ba": 30.0, "Y": 18.2, "Zn": 30.7}}, "structure": {"cell": {"a": 3.769, "c": 7.72}, "sites": [["Ba", "1a", 0, 0, 0], ["Y", "1b", 0, 0, 0.5], ["Zn", "2h", 0.5, 0.5, 0.31]], "relaxed_in": "r²SCAN", "starting_structure": "a calculated one from the Alexandria database"}, "ground_state": {"method": "r²SCAN", "program": "our DFT code", "energy_above_hull_meV_per_atom": 86, "magnetic_order": "none"}, "run_times": {"this_property": ["Our DFT code, r²SCAN single point with Bader charges (4 atoms, 1,960 k-points): 26 s on 4 vCPUs (Intel Xeon)."]}}